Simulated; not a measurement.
{"formula": "BiMgAuTe3", "space_group": "P2_1/m", "property": "orbital make-up of the electronic states", "method": {"name": "r²SCAN+rVV10, with Löwdin's projections of the states", "program": "our DFT code", "known_error": "In our tests on 61 crystals, our DFT code and VASP agreed within 0.05 eV on a centre and 1 point on a share nine times in ten, but another choice of orbitals often changes a share by 10 to 60% of itself, and typically moves a centre by 0.1 eV, or by 0.3 for an early metal's d and 0.7 for a metal's p."}, "notes": ["Our DFT code projects the states on free atoms' orbitals, made orthogonal by Löwdin's method, and our own script averages over energy, so counts and shares are approximate.", "A shell's centre is the mean energy of the middle 80% of its filled states, over all its element's atoms, and its marks are the means around their 10% and 90% points. Its count includes its share of the bonds, so a formally empty shell has one too.", "Energies are from the Fermi level, and states are counted down to −12 eV, or −17 for Bi 6s, Bi 6p, Te 5s and Te 5p. A shell may have gaps between its marks, so its centre is a mean and needn't be a level. Weight in a distant band can pull a mark far out, and the centre too.", "Densities of states are of both spins, and are converged to about 5%, except beside narrow peaks and in dips. Those at the Fermi level are averaged over about 0.1 eV, so beside a steep edge they take in its tail.", "The rest of the states lies in shells that aren't named, such as most elements' outer s, or in no orbital, as between the atoms. Most metals' empty p shells aren't projected on, so their neighbours' counts and shares take in part of that weight.", "These states are calculated without spin–orbit coupling, which would split Au 5d, Bi 6p and Te 5p."], "values": {"filled_shells": {"Bi 6s": {"electrons_per_atom": 2.0, "centre_eV": -11.67, "lower_mark_eV": -13.7, "upper_mark_eV": -5.9}, "Bi 6p": {"electrons_per_atom": 2.6, "centre_eV": null, "lower_mark_eV": null, "upper_mark_eV": -1.8}, "Au 5d": {"electrons_per_atom": 9.7, "centre_eV": -4.75, "lower_mark_eV": -6.2, "upper_mark_eV": -3.1}, "Te 5s": {"electrons_per_atom": 1.9, "centre_eV": -11.69, "lower_mark_eV": -12.9, "upper_mark_eV": -8.3}, "Te 5p": {"electrons_per_atom": 4.7, "centre_eV": -3.18, "lower_mark_eV": -5.6, "upper_mark_eV": -1.4}}, "states_at_the_fermi_level_per_eV_per_atom": 0.26, "mean_states_per_eV_per_atom_in_ranges_from_the_fermi_level": {"−1.5 to 0 eV": 0.24, "−0.3 to 0 eV": 0.17, "0 to 0.3 eV": 0.23, "0 to 1.5 eV": 0.52}, "shares_at_the_fermi_level_percent": {"Te 5p": 41, "Bi 6p": 37, "Au 5d": 7, "Te 5s": 2, "Bi 6s": 1, "the rest": 12}, "states_at_the_fermi_level_per_eV_per_atom_of_its_element": {"Bi 6s": 0.011, "Bi 6p": 0.57, "Au 5d": 0.12, "Te 5s": 0.012, "Te 5p": 0.21}}, "structure": {"cell": {"a": 8.591, "b": 4.378, "c": 9.516, "beta": 100}, "sites": [["Bi", "2e", 0.1576, 0.25, 0.1848], ["Mg", "2e", 0.6501, 0.25, 0.1609], ["Au", "2e", 0.0984, 0.25, 0.5095], ["Te", "2e", 0.1061, 0.25, 0.8584], ["Te", "2e", 0.5911, 0.25, 0.8547], ["Te", "2e", 0.719, 0.25, 0.4626]], "relaxed_in": "r²SCAN+rVV10", "starting_structure": "a calculated one from the Alexandria database"}, "ground_state": {"method": "r²SCAN+rVV10", "program": "our DFT code", "energy_above_hull_meV_per_atom": 99, "magnetic_order": "none"}, "notes_on_the_results": {"notes": ["Part of Bi 6p lies far down, among the s bands, which pull its lower mark down to −9.5 eV, and can pull its centre too, which comes out at −4.37 eV, so neither is given as a value.", "Within 1.5 eV of the Fermi level the density of states, per eV and atom and averaged over about 0.1 eV, is highest (0.91) at +0.90 eV. Within 1.5 eV of the Fermi level it is lowest (0.043) at −0.45 eV."]}, "run_times": {"this_property": ["Our DFT code, r²SCAN+rVV10 single point with density of states (12 atoms, 160 k-points, 840-point k-mesh for the density of states): 50 s on 16 vCPUs (AMD EPYC)."]}}